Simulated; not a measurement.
{"formula": "FeSi4As4", "space_group": "P1", "property": "second-order optical susceptibility", "method": {"name": "r²SCAN perturbation theory to third order, for the electrons at low frequency with the ions held", "program": "The DFT code, with our own scripts for the figures over directions", "known_error": "In our tests on CdTe, ZnGeP₂, GaAs and ZnO, whose gaps in r²SCAN are under 1.5 eV, the largest entries were 1.2, 1.2, 1.35 and 3.2 times those measured with infrared light (ZnO's by Zu et al., arXiv:2304.14532), and a smaller entry was far rougher."}, "notes": ["The response has local fields but no excitons, and keeps r²SCAN's own gap, which is about 1.2 eV on its k-mesh, though a mesh can miss the band edges.", "d is half of χ⁽²⁾, in Voigt's notation with x along a and y in the plane of a and b. Symmetry, and Kleinman's at low frequency, gives the entries that aren't listed, and all change sign in the inverted crystal.", "A powder's d is Kurtz and Perry's root mean square over orientations, which ignores phase matching. The largest d is a size, without its sign.", "The remaining notes are on the crystal's structure and ground state.", "r²SCAN puts the magnetic metals Cr, Fe and Co too low in energy beside many of their compounds, so one that has been made can seem unstable, most of all where that element is among its competing phases.", "The gap in r²SCAN is typically 20 to 30% too narrow, by our tests."], "structure": {"cell": {"a": 5.073, "b": 5.781, "c": 6.3, "alpha": 85.16, "beta": 68.42, "gamma": 70.17}, "sites": [["Fe", "1a", 0, 0, 0], ["Si", "1a", 0.2402, 0.3536, 0.4351], ["Si", "1a", 0.3345, 0.6206, 0.8926], ["Si", "1a", 0.6936, 0.7943, 0.2132], ["Si", "1a", 0.8551, 0.98, 0.7082], ["As", "1a", 0.1617, 0.0223, 0.3142], ["As", "1a", 0.3335, 0.2321, 0.7744], ["As", "1a", 0.6372, 0.4163, 0.1194], ["As", "1a", 0.7621, 0.6573, 0.5694]], "relaxed_in": "r²SCAN", "starting_structure": "a calculated one from the Alexandria database"}, "values": {"powder_d_pm_per_V": 20.7, "largest_d_with_pump_and_harmonic_polarised_alike_pm_per_V": 32.5, "light_polarised_for_that_d": "at θ = 35° from z and φ = −155° from x", "d_pm_per_V": {"d13": 20.8, "d11": -15.9, "d22": -10.4, "d14": -9.96, "d33": -9.48, "d16": -8.05, "d32": -7.95, "d12": 6.87, "d31": -5.26, "d23": -4.01}, "refractive_indices_for_light_polarised": {"at θ = 42° from z and φ = −22° from x": 3.913, "at θ = 84° from z and φ = 75° from x": 3.985, "at θ = 48° from z and φ = 170° from x": 4.143}, "miller_ratio_pm_per_V": 0.006}, "ground_state": {"method": "r²SCAN", "program": "dft", "energy_above_hull_meV_per_atom": 82, "magnetic_order": "none"}, "notes_on_the_results": {"notes": ["Miller's ratio is the powder's d over the cube of the mean linear susceptibility. The run bounds its own numerical error at 0.27 pm/V in an entry of d."]}, "run_times": {"this_property": ["r²SCAN DFPT Raman tensors and χ⁽²⁾ with their ground state (9 atoms, 80 k-points, 504-point k-mesh for the density and further k-points of its own for the field's response): 15 min on 16 vCPUs (Intel Xeon)."]}}